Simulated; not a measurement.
{"formula": "KAlH4P4O14", "space_group": "P-1", "property": "band gap", "method": {"name": "HSE06, without phonons or spin–orbit coupling, but for the values that name the coupling", "program": "dft"}, "notes": ["Coordinates of k are in the reciprocal axes of the conventional cell."], "structure": {"cell": {"a": 4.849, "b": 7.377, "c": 7.648, "alpha": 82.54, "beta": 84.25, "gamma": 74.63}, "sites": [["K", "1a", 0, 0, 0], ["Al", "1c", 0, 0.5, 0], ["H", "2i", 0.1224, 0.7878, 0.4156], ["H", "2i", 0.3093, 0.9965, 0.616], ["P", "2i", 0.3156, 0.2368, 0.3175], ["P", "2i", 0.4214, 0.6085, 0.2294], ["O", "2i", 0.1667, 0.2779, 0.1478], ["O", "2i", 0.1638, 0.1614, 0.4794], ["O", "2i", 0.2483, 0.629, 0.0709], ["O", "2i", 0.2644, 0.4111, 0.8129], ["O", "2i", 0.3054, 0.7807, 0.3364], ["O", "2i", 0.3696, 0.4319, 0.3606], ["O", "2i", 0.3817, 0.8982, 0.7174]], "relaxed_in": "r²SCAN+rVV10", "starting_structure": "a calculated one from the Materials Project"}, "values": {"band_gap_eV": 7.82, "gap_type": "indirect", "valence_top_at": "zone-boundary point k = (0.5, 0, 0.5)", "conduction_bottom_at": "Γ", "least_direct_gap_eV": 7.93, "least_direct_gap_at": "Γ", "band_gap_with_spin_orbit_eV": 7.82}, "ground_state": {"method": "r²SCAN+rVV10", "program": "dft", "energy_above_hull_meV_per_atom": 0, "band_gap_eV": 6.52, "magnetic_order": "none"}, "notes_on_the_results": {"notes": ["Spin–orbit coupling doesn't change the gap in r²SCAN on this structure, and so is taken not to change HSE06's."], "on_the_method": {"known_error": "In our tests on 19 crystals other than halides to which it gave over 6 eV, HSE06 missed the measured gap, mostly an edge of absorption, by 0.65 eV on average, and was usually too narrow."}}, "run_times": {"this_property": ["HSE06 single point with band energies (24 atoms, 24 k-points, bands at 6 k-points): 23 s on 16 vCPUs (AMD EPYC).", "r²SCAN single point (24 atoms, 40 k-points): 15 s on 4 vCPUs (AMD EPYC).", "r²SCAN single point (24 atoms, 168 k-points): 13 s on 16 vCPUs (AMD EPYC).", "r²SCAN single point with band energies, 3 runs (24 atoms, 40 k-points): from 6 s (bands at 15 k-points) to 11 s (bands at 155 k-points) on 16 vCPUs (AMD EPYC), summing to 27 s.", "r²SCAN+SOC single point with band energies (24 atoms, 40 k-points, with a search for the band edges over many further k-points): 18 s on 16 vCPUs (AMD EPYC).", "Together these used 23 vCPU-minutes.", "Of these, the runs added for a study of the band edges with spin–orbit coupling (methods run: r²SCAN, r²SCAN+SOC) used 16 vCPU-minutes.", "A calculation may also rest on runs that weren't added for it."]}}